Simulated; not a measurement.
{"formula": "BaCa(OH)2Cl2", "space_group": "P3m1", "property": "relaxed structure and formation energy", "method": {"name": "r²SCAN", "program": "dft", "known_error": "On oxides and halides in our tests, it missed measured formation enthalpies by 0.07 eV per atom and volumes by 1% on average. Its competing phases and elements may have used any of our builds. Put on one zero, their energies agreed within 0.13 meV per atom in nine of ten, but about one magnetic run in fifty ended in another state."}, "notes": ["A learned potential took the relaxation's first steps, and DFT finished it. No distortion of lower symmetry was looked for, except any that an order of spins or orbitals brings, so the crystal may be unstable against one.", "The hull is built from a list of measured and predicted phases of these elements, in the same method. Most of those were relaxed by a learned potential and then loosely by DFT, which in a few left the potential's cell as it was.", "The formation energy leaves out zero-point energy, which matters with so much hydrogen.", "A label such as O1 counts that element's sites, in the structure's order.", "Our list of phases has no other structure of this formula, so none was compared.", "The gap in r²SCAN is typically 20 to 30% too narrow, by our tests."], "values": {"formation_energy_eV_per_atom": -2.293, "energy_above_hull_meV_per_atom": 74, "cohesive_energy_eV_per_atom": 4.43, "band_gap_eV": 5.52, "gap_is_direct": false, "least_direct_gap_eV": 5.6, "density_g_per_cm3": 3.12, "volume_Å3_per_atom": 18.79, "magnetic_order": "none", "dimensions_of_bonding": 3, "is_polar": true, "nearest_neighbours_Å": {"O–H": 0.97, "Ca–O": 2.46, "Ba–O": 2.55, "H–Cl": 2.8}, "neighbours": {"Ba": "3 O at 2.55 Å and 4 Cl (3 at 3.18 and 1 at 3.28 Å)", "Ca": "3 O at 2.46 Å and 4 Cl (1 at 2.93 and 3 at 2.95 Å)", "O1": "1 H at 0.97 Å and 3 Ba at 2.55 Å", "O2": "1 H at 0.97 Å and 3 Ca at 2.46 Å", "H1 and H2": "1 O at 0.97 Å, facing 3 Cl at 2.80 to 2.82 Å (O–H···Cl 121°)", "Cl1": "3 H at 2.82 Å (bonded to other atoms), 3 Ca at 2.95 Å and 1 Ba at 3.28 Å", "Cl2": "3 H at 2.80 Å (bonded to other atoms), 1 Ca at 2.93 Å and 3 Ba at 3.18 Å"}, "lowest_mixture_of_other_formulas": [{"formula": "Ca(OH)2", "space_group": "P-3m1", "share_of_atoms": 0.625, "formation_energy_eV_per_atom": -2.018, "structure_is_from": "the Materials Project"}, {"formula": "BaCl2", "space_group": "Fm-3m", "share_of_atoms": 0.375, "formation_energy_eV_per_atom": -2.951, "structure_is_from": "the Materials Project"}], "energy_above_that_mixture_meV_per_atom": 74}, "structure": {"cell": {"a": 4.164, "c": 10.011}, "sites": [["Ba", "1a", 0, 0, 0], ["Ca", "1b", "1/3", "2/3", 0.4993], ["O", "1c", "2/3", "1/3", 0.0848], ["O", "1c", "2/3", "1/3", 0.552], ["H", "1c", "2/3", "1/3", 0.1813], ["H", "1c", "2/3", "1/3", 0.6484], ["Cl", "1a", 0, 0, 0.3279], ["Cl", "1b", "1/3", "2/3", 0.7919]], "relaxed_in": "r²SCAN", "before_relaxation": {"source": "a calculated one from the Open Quantum Materials Database", "space_group": "P3m1", "cell": {"a": 4.14, "c": 10.026}, "sites": [["Ba", "1a", 0, 0, 0], ["Ca", "1b", "1/3", "2/3", 0.4998], ["O", "1c", "2/3", "1/3", 0.0895], ["O", "1c", "2/3", "1/3", 0.5545], ["H", "1c", "2/3", "1/3", 0.1871], ["H", "1c", "2/3", "1/3", 0.652], ["Cl", "1a", 0, 0, 0.3293], ["Cl", "1b", "1/3", "2/3", 0.792]]}}, "notes_on_the_results": {"notes": ["Through its 3 O and 4 Cl, Ba shares edges with 6 Ba, and corners with 6 Ca. Through its 3 O and 4 Cl, Ca shares edges with 6 Ca, and corners with 6 Ba.", "The formation energy is relative to bcc Ba, fcc Ca, O₂ molecules, H₂ molecules and Cl₂ molecules.", "The BaCl₂ in the mixture lies 4 meV per atom below its usual form, which is in space group Pnma (COD 1528836).", "No moments survive from a start with parallel spins.", "The band gap is indirect, from K to Γ. The least direct gap lies at Γ."]}, "run_times": {"relaxation_and_ground_state": ["The learned potential PET-MAD, first guess at the structure, which DFT may not use (8 atoms): 11 s on 4 vCPUs (AMD EPYC).", "r²SCAN single point, 2 runs (8 atoms): 9 s (243 k-points) and 12 s (72 k-points, spin-polarised) on 4 vCPUs (Intel Xeon).", "r²SCAN relaxation (8 atoms, 72 k-points, 5 steps): 12 s on 4 vCPUs (Intel Xeon).", "r²SCAN single point with band energies, 2 runs (8 atoms, 72 k-points): 8 s (bands at 16 k-points) and 13 s (bands at 58 k-points) on 4 vCPUs (Intel Xeon).", "Together these used 4.3 vCPU-minutes."]}}